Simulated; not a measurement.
{"formula": "CdZn(SCN)4", "space_group": "I-4", "property": "relaxed structure and formation energy", "method": {"name": "r²SCAN", "program": "dft", "known_error": "On compounds other than oxides and halides in our tests, it missed measured formation enthalpies by 0.06 eV per atom and volumes by 1.6% on average. Its competing phases and elements may have used any of our builds. Put on one zero, their energies agreed within 0.13 meV per atom in nine of ten, but about one magnetic run in fifty ended in another state."}, "notes": ["A learned potential took the relaxation's first steps, and DFT finished it. No distortion of lower symmetry was looked for, except any that an order of spins or orbitals brings, so the crystal may be unstable against one.", "The hull is built from a list of measured and predicted phases of these elements, in the same method. Most of those were relaxed by a learned potential and then loosely by DFT, which in a few left the potential's cell as it was.", "Our list of phases has no other structure of this formula, so none was compared.", "The gap in r²SCAN is typically 20 to 30% too narrow, by our tests."], "structure": {"cell": {"a": 11.115, "c": 4.548}, "sites": [["Cd", "2a", 0, 0, 0], ["Zn", "2c", 0, 0.5, 0.25], ["C", "8g", 0.0734, 0.2753, 0.8849], ["N", "8g", 0.0441, 0.3611, 0.0131], ["S", "8g", 0.1178, 0.1571, 0.6993]], "relaxed_in": "r²SCAN", "before_relaxation": {"source": "a calculated one from the Materials Project", "space_group": "I-4", "cell": {"a": 11.226, "c": 4.726}, "sites": [["Cd", "2a", 0, 0, 0], ["Zn", "2c", 0, 0.5, 0.25], ["C", "8g", 0.0742, 0.2756, 0.8926], ["N", "8g", 0.0467, 0.3618, 0.0181], ["S", "8g", 0.1163, 0.1586, 0.7108]]}}, "values": {"formation_energy_eV_per_atom": 0.011, "energy_above_hull_meV_per_atom": 271, "cohesive_energy_eV_per_atom": 4.56, "band_gap_eV": 3.93, "gap_is_direct": false, "least_direct_gap_eV": 4.04, "density_g_per_cm3": 2.42, "volume_Å3_per_atom": 20.07, "magnetic_order": "none", "dimensions_of_bonding": 3, "is_polar": false, "nearest_neighbours_Å": {"C–N": 1.16, "C–S": 1.64, "Zn–N": 1.95, "Cd–S": 2.58}, "neighbours": {"Cd": "4 S at 2.58 Å [CdS₄ tetrahedron, angles 106 to 116°]", "Zn": "4 N at 1.95 Å [ZnN₄ tetrahedron]", "C": "1 N at 1.16 Å and 1 S at 1.64 Å (N–C–S 178°)", "N": "1 C at 1.16 Å and 1 Zn at 1.95 Å (C–N–Zn 176°)", "S": "1 C at 1.64 Å and 1 Cd at 2.58 Å (C–S–Cd 97°)"}, "lowest_mixture_of_other_formulas": [{"formula": "N2", "space_group": "Pa-3", "share_of_atoms": 0.286, "formation_energy_eV_per_atom": -0.016, "structure_is_from": "the Materials Project"}, {"formula": "C", "share_of_atoms": 0.286}, {"formula": "CdS", "space_group": "P6_3mc", "share_of_atoms": 0.143, "formation_energy_eV_per_atom": -0.81, "structure_is_from": "the Materials Project"}, {"formula": "ZnS", "space_group": "F-43m", "share_of_atoms": 0.143, "formation_energy_eV_per_atom": -0.982, "structure_is_from": "the Materials Project"}, {"formula": "S", "share_of_atoms": 0.143}], "energy_above_that_mixture_meV_per_atom": 271}, "measured": ["Measured at an unlisted temperature: a = 11.135 Å and c = 4.376 Å (Tian et al., Acta Crystallographica C, 1999; COD 2008877). The relaxed volume is 3.6% larger. In the measured cell, the relaxed fractional coordinates put every atom within 0.09 Å of its measured place."], "notes_on_the_results": {"notes": ["The formation energy is relative to hcp Cd, hcp Zn, graphite, N₂ molecules and orthorhombic S₈.", "No moments survive from a start with parallel spins.", "The band gap is indirect, from the zone-boundary point k = (0.5, 0, 0.5) to Γ. The least direct gap lies at Γ. Here k is in the reciprocal axes of the conventional cell."]}, "run_times": {"relaxation_and_ground_state": ["r²SCAN single point, 2 runs (14 atoms): 14 s (45 k-points, spin-polarised) and 19 s (160 k-points) on 4 vCPUs.", "r²SCAN relaxation (14 atoms, 45 k-points, 8 steps): 20 s on 4 vCPUs (AMD EPYC).", "r²SCAN single point with band energies, 2 runs (14 atoms, 45 k-points): 15 s (bands at 28 k-points) and 40 s (bands at 48 k-points) on 4 vCPUs (Intel Xeon).", "Together these used 7.2 vCPU-minutes."]}}